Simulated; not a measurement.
{"fragment": "CNH", "formula": "CHN", "face": "W(110)", "about": "Part of a network of reactions for the thermal atomic layer deposition of W on itself. The slab was cut from the crystal at rev-vdW-DF2's lattice (a = 3.172 Å), and is 6.7 Å thick, with its lowest 50% of atoms held. In rev-vdW-DF2's tests of this slab with Cl, CO and an adatom, a finer k-mesh than the energies' moved an energy of adsorption by up to 0.04 eV (2.1%), a wider cell (where the site was the same) by 0.010 eV (0.5%), and more held layers by 0.02 eV (0.8%), where the percentages are of those energies' mean size.", "method": "Plane-wave PAW DFT. rev-vdW-DF2 made the structures and vibrations, from starts that learned potentials proposed, and r²SCAN+rVV10, optB88-vdW and RPBE are single points on those structures. optB88-vdW is close kin to rev-vdW-DF2, so their agreement shows little, and RPBE has no dispersion, so it binds large fragments too weakly. A star marks what is adsorbed. Each fragment is alone in its cell on a clean face, where a film that grows is crowded and rough. Energies are electronic, with no zero-point energy unless they say so. The slab is W64, with its lowest 32 atoms held, in a cell of 1.14 nm² by 22.5 Å, with a dipole correction. Its k-mesh is 3×3 for structures and 3×3 for energies, which are extrapolated from a Gaussian smearing of 0.2 eV. Each energy had a search for lower electronic states. rev-vdW-DF2's also tested for a magnet, and the other methods have spin only where it found one. Free molecules and solids were relaxed in rev-vdW-DF2 too, in cells and meshes of their own, and each method has one cutoff for them and the slab. Atoms count as bonded within 1.22 times the sum of their covalent radii plus 0.1 Å, and hollows of different stacking aren't told apart. Wavenumbers are with the slab held still, so by the reduced mass the stretch of a bond to one of its atoms is too low, by up to about half where that atom is much the lighter.", "search": "The learned potential PET-MAD relaxed 40 starts, which were made by docking it at random sites. It then tried 16 changes to the lowest. Another learned potential relaxed 96 more starts. DFT relaxed 2 of the proposed structures.", "known_errors": ["Against 9 binding energies of H, O and small molecules on Ru, Rh and Ir, derived from measurements, the mean absolute error was 0.33 eV (29% of the mean size) in rev-vdW-DF2, 0.49 (43%) in r²SCAN+rVV10, 0.33 (29%) in optB88-vdW and 0.29 (25%) in RPBE. In rev-vdW-DF2, all of them were too strong. RPBE's error is mostly that of NH₃ and two alkanes, which it binds too weakly or not at all. In rev-vdW-DF2, 7 differences between them of over 0.2 eV (0.61 on average) were 25% off, and 100% had the right sign. So rev-vdW-DF2 missed our pass mark (0.2 eV and 25%, with differences under 50% off and 85% right in sign). Trends between faces are barely tested. No measured case had a halogen, a precursor or a large ligand, or was on Mo or a compound.", "A random 75 early fragments were searched again, about three times as hard and from another seed. In rev-vdW-DF2 that found a state over 0.1 eV lower (3% of a mean formation energy) in 6 of them, by at most 0.8 eV. The larger ones among them had had about 50 to 65 starts on PET-MAD, where later ones have 112."], "formation_energy_eV": {"reaction": "CH4(g) + NH3(g) → CNH* + 3 H2(g)", "rev-vdW-DF2": 0.37, "r²SCAN+rVV10": 0.32, "optB88-vdW": 0.44, "RPBE": 1.13, "range": "0.81 eV, 143% of their mean size (0.12 eV without RPBE)", "signs": "agree"}, "in_rev-vdW-DF2": {"bonded": "C to 3 W; N to 3 W", "bonds_to_the_slab_Å": {"C1–W(s)": [2.01, 2.19, 2.19], "N2–W(s)": [2.2, 2.35, 2.35]}, "own_bonds_Å": {"C1–N2": 1.4, "N2–H3": 1.03}, "bader_charge_e": -1.32, "bader_charges_e": {"C1": -0.49, "N2": -1.23, "H3": 0.4}, "work_function_eV": {"clean": 5.02, "with_it": 4.68}, "d_band_centre_of_the_bonded_atoms_when_clean_eV": 0.0, "largest_move_of_a_slab_atom_Å": 0.12, "wavenumbers_cm-1": "166 316 407 417 514 745 1088 1183 3273", "poses_and_their_eV_above_it_on_the_structures_mesh": [["C to 3 W; N to 3 W", 0.0], ["C to 3 W; N to 2 W", 0.15]], "structure_Å": "C1 0.00 0.00 1.30; N2 -1.12 0.79 1.55; H3 -1.35 0.96 2.54; W(s) -1.50 -0.94 0.02; W(s) 1.32 -0.93 0.10; W(s) 0.38 1.73 0.02; W(s) -2.42 1.71 0.04"}, "run_times": ["a search for a fragment's poses with the learned potential PET-MAD (67 atoms): 133 s on 16 vCPUs (Intel Xeon).", "relaxations with a learned potential, and not DFT (67 atoms): 16 s on one shared H100.", "rev-vdW-DF2 relaxation of a slab, 3 runs (64 to 67 atoms): 78 to 126 s each on 16 vCPUs (AMD EPYC, Intel Xeon).", "rev-vdW-DF2 single point on a slab, with a search for lower electronic states, 3 runs (64 to 67 atoms): 35 to 1,094 s each on 16 vCPUs (AMD EPYC, Intel Xeon).", "r²SCAN+rVV10 single point on a slab, with a search for lower electronic states, 2 runs (64 to 67 atoms): 196 to 219 s each on 16 vCPUs (Intel Xeon).", "optB88-vdW single point on a slab, with a search for lower electronic states, 2 runs (64 to 67 atoms): 62 to 75 s each on 16 vCPUs (AMD EPYC, Intel Xeon).", "RPBE single point on a slab, with a search for lower electronic states, 2 runs (64 to 67 atoms): 36 to 67 s each on 16 vCPUs (AMD EPYC, Intel Xeon).", "rev-vdW-DF2 force constants of an adsorbate by finite differences in the DFT code (67 atoms): 850 s on 16 vCPUs (Intel Xeon)."]}